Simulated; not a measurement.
{"formula": "TlIn5I6", "space_group": "C2/m", "property": "Bader charges", "method": {"name": "r²SCAN+rVV10, with Bader's analysis of the density", "program": "our DFT code", "known_error": "In our tests on over 100 crystals, our DFT code's and VASP's mean charges of an element differed by 0.01 e in the median, and by about 0.3 e at most, in perchlorates, where our DFT code's match a calculation with all the electrons."}, "notes": ["A Bader charge is not an oxidation state: in a salt it's usually smaller, and in an alloy it also counts how the atoms share the space.", "Our own script averages the atoms' charges, and gives any maximum of the density on a bond between two like atoms of a non-metal or metalloid to those atoms.", "The values leave out spin–orbit coupling.", "The remaining notes are on the crystal's structure and ground state.", "Without spin–orbit coupling, the gap in r²SCAN+rVV10 of a halide of Tl or Pb is typically about 10% too narrow."], "values": {"mean_charges_e": {"Tl": 0.58, "In": 0.63, "I": -0.62}, "mean_basin_volumes_Å3": {"Tl": 33.5, "In": 32.1, "I": 49.5}}, "structure": {"cell": {"a": 8.444, "b": 14.62, "c": 8.442, "beta": 109.46}, "sites": [["Tl", "2a", 0, 0, 0], ["In", "2d", 0, 0.5, 0.5], ["In", "4g", 0, 0.3328, 0], ["In", "4h", 0, 0.1653, 0.5], ["I", "4i", 0.2525, 0, 0.7503], ["I", "8j", 0.2483, 0.3323, 0.7483]], "relaxed_in": "r²SCAN+rVV10", "starting_structure": "a calculated one from the Alexandria database"}, "ground_state": {"method": "r²SCAN+rVV10", "program": "our DFT code", "energy_above_hull_meV_per_atom": 55, "magnetic_order": "none"}, "run_times": {"this_property": ["Our DFT code, r²SCAN+rVV10 single point with Bader charges (12 atoms, 84 k-points): 27 s on 16 vCPUs (Intel Xeon)."]}}